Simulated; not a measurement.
{"formula": "ZnSn4Sb5", "space_group": "R3m", "property": "electric field gradients and quadrupole couplings", "method": {"name": "r²SCAN+rVV10", "program": "dft", "known_error": "In our tests on 74 crystals, 83 quadrupole couplings of various elements lay typically 10% from the measured ones, and within 25% four times in five, though small ones can be far off."}, "notes": ["The gradients are for atoms at rest. Vzz is the tensor's principal value of largest size. A coupling is the size of eQVzz/h, for the isotope's tabulated quadrupole moment Q (Stone, IAEA, INDC(NDS)-0833, 2021). A site's number counts its element's sites in the structure's order.", "Spin–orbit coupling is left out, which can move the gradients at and beside Sn and Sb. In our tests it moved some heavy elements' by next to nothing, and Bi's in Bi₂Se₃ by over half."], "caution": "Some of these results are doubtful; see the notes after them.", "structure": {"cell": {"a": 4.397, "c": 62.54}, "sites": [["Zn", "3a", 0, 0, 0], ["Sn", "3a", 0, 0, 0.2004], ["Sn", "3a", 0, 0, 0.3853], ["Sn", "3a", 0, 0, 0.6019], ["Sn", "3a", 0, 0, 0.7919], ["Sb", "3a", 0, 0, 0.1467], ["Sb", "3a", 0, 0, 0.3406], ["Sb", "3a", 0, 0, 0.5562], ["Sb", "3a", 0, 0, 0.7397], ["Sb", "3a", 0, 0, 0.9561]], "relaxed_in": "r²SCAN+rVV10", "starting_structure": "a calculated one from the Alexandria database"}, "values": {"sites": {"Zn": {"Vzz_1e21_V_per_m2": 7.71, "asymmetry": 0.0, "isotope": "67Zn", "quadrupole_coupling_size_MHz": 22.8, "highest_NQR_line_MHz": 6.83}, "Sn1": {"Vzz_1e21_V_per_m2": -3.31, "asymmetry": 0.0}, "Sn2": {"Vzz_1e21_V_per_m2": -4.88, "asymmetry": 0.0}, "Sn3": {"Vzz_1e21_V_per_m2": 0.19, "asymmetry": 0.0}, "Sn4": {"Vzz_1e21_V_per_m2": 9.29, "asymmetry": 0.0}, "Sb1": {"Vzz_1e21_V_per_m2": 11.8, "asymmetry": 0.0, "Vzz_axis": "along c", "isotope": "121Sb", "quadrupole_coupling_size_MHz": 155, "highest_NQR_line_MHz": 46.6}, "Sb2": {"Vzz_1e21_V_per_m2": 36.8, "asymmetry": 0.0, "Vzz_axis": "along c (towards a neighbouring Sn)", "isotope": "121Sb", "quadrupole_coupling_size_MHz": 484, "highest_NQR_line_MHz": 145}, "Sb3": {"Vzz_1e21_V_per_m2": 19.6, "asymmetry": 0.0, "Vzz_axis": "along c (towards a neighbouring Sn)", "isotope": "121Sb", "quadrupole_coupling_size_MHz": 257, "highest_NQR_line_MHz": 77.2}, "Sb4": {"Vzz_1e21_V_per_m2": -4.09, "asymmetry": 0.0, "Vzz_axis": "along c", "isotope": "121Sb", "quadrupole_coupling_size_MHz": 53.7, "highest_NQR_line_MHz": 16.1}, "Sb5": {"Vzz_1e21_V_per_m2": -8.79, "asymmetry": 0.0, "Vzz_axis": "along c (towards a neighbouring Zn)", "isotope": "121Sb", "quadrupole_coupling_size_MHz": 115, "highest_NQR_line_MHz": 34.6}}}, "ground_state": {"method": "r²SCAN+rVV10", "program": "dft", "energy_above_hull_meV_per_atom": 129, "magnetic_order": "none"}, "notes_on_the_results": {"notes": ["By Löwdin's projections, Sb1's p orbital along the axis of Vzz holds 1.08 electrons, and the two across it 1.11 each on average; Sb2's p orbital along the axis of Vzz holds 1.03 electrons, and the two across it 1.51 each on average; Sb3's p orbital along the axis of Vzz holds 1.01 electrons, and the two across it 1.19 each on average. These counts move charge from anions to cations, so they compare only between sites with like neighbours, and to about 0.03 electron. In our tests such counts followed large changes of a gradient, but not always those of about 10%.", "At Zn, Sn1, Sn2, Sn3 and Sn4, a coarser mesh of k-points may change the gradient by up to a quarter, or by 0.04 × 10²¹ V/m² where it is small."]}, "run_times": {"this_property": ["r²SCAN+rVV10 single point with electric field gradients, 2 runs (10 atoms): 18 s (625 k-points) and 56 s (1,323 k-points) on 16 vCPUs.", "r²SCAN+rVV10 single point (10 atoms, 242 k-points): 2.8 min on 4 vCPUs (Intel Xeon).", "Together these used 31 vCPU-minutes."]}}